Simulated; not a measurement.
{"compound": "Mg2(C8H17N2)4", "formula": "C32H68Mg2N8", "g_per_mol": 613.6, "ligands_with_charges_guessed_from_their_bond_lengths": {"C8H17N2": "CC[N-]C(C)=NC(C)(C)C, bound 2 by 2 N, 2 by 2 N to 2 metal atoms"}, "crystal": "The start is a measured structure (at 295 K, Azwana R. Sadique et al., 2001, doi:10.1021/ic0106928; COD 4320670). Some of its sites were disordered, and only one of each was kept. As it's used here, it's in P2_1/c and is made of molecules, with 4 C32H68Mg2N8 in a primitive cell.", "method": "Plane-wave PAW DFT in VASP 6.6.1, at 520 eV, without spin–orbit coupling. rev-vdW-DF2 relaxed the crystal, with its cell and in its starting symmetry unless a mode at Γ proved clearly unstable, and the free molecule. r²SCAN-D4, r²SCAN+rVV10 and, in all but the dearest crystals, PBE0-D4 are single points on those structures. The compound is taken to stay this crystal and to evaporate whole: melting, other crystal forms, the loss of a ligand and decomposition weren't calculated, so a value doesn't show that it can be sublimed. Each molecule is in a cube that keeps it over 9 Å from its images, with a dipole correction. The crystal's k-mesh is 2×1×1 for its energies, in a primitive cell of 9.8×16.5×22.7 Å, and repeats over at least 10.5 Å for its relaxation. PBE0's exact exchange is cut off at 7 Å in both phases. No other size of molecule was tried in the vapour. Its vibrations weren't calculated, so it has no vapour pressure, and the crystal's stability is untested.", "known_errors": ["In a check against measurements, rev-vdW-DF2 met our marks for enthalpies and temperatures, but missed our mark for changes between like compounds. They're mostly halides, carbonyls, cyclopentadienyls and β-diketonates, with no amide or alkoxide. Some vibrations, single points and gases' shapes were redone after its first scores.", "On 69 measured crystals the enthalpy's mean error was 13% in rev-vdW-DF2, 13% in r²SCAN-D4, 19% in r²SCAN+rVV10 and 11% in PBE0-D4, with biases of +8%, +3%, +17% and +3%. Part of that is the measurements', as two of one compound differ by 13% on average, in the 39 that have several. In rev-vdW-DF2 the change between 92 like pairs was off by 14 kJ/mol (81% of its mean size), with the right sign in 40 of the 53 changes of 10 kJ/mol or more.", "On 29, the kelvins at which a measured pressure is reached were off by 8%, 12%, 8% and 12%, in that order of methods, and the pressures by a mean 1.0, 1.6, 1.0 and 1.7 powers of ten. For the 16 metal-organics, hypothetical packings included, log10 of the calculated pressure over the measured one averaged +1.2, +1.9, +0.1 and +2.4, and 9 M(acac)3's entropies of sublimation were 12 to 20% too high, which r²SCAN+rVV10's high enthalpies offset.", "Hypothetical packings were off by 24% in 25 enthalpies and 15% in 6 temperatures, in rev-vdW-DF2. The worst temperature, ZrBr4's, was off by -44%.", "A second DFT program, our DFT code, repeated 44 early crystals' static energies on the same structures. It differed by a mean 1.5% in r²SCAN+rVV10, but was always lower in rev-vdW-DF2: by 4 to 7% for compounds with carbon, and by up to 18% for halides.", "In small crystals, 680 eV (six tested) or finer grids (five) moved the static energies by 0.6% at most. Another 3 Å on the least vacuum and the mesh's least repeat (eleven) moved them by up to 0.3%, or 2% in SbI3. A larger cell for the vibrations moved six crystals' entropies by up to 1.6%, and their lowest optical modes by up to 7%, but in 39 whose first cell had forces of over 0.04 eV/Å it moved the entropy by up to 6%, and in 17 of those a low mode by 10 to 58%. ", "For a random 30 early molecules of over 35 atoms, a longer search of the gas's shapes, from another seed, gained at most 0.6 kJ/mol (0.3% of the static energy). "], "spin": {"net_unpaired_electrons": "0", "about": "No other spin of the crystal's own molecule was calculated. The monomer's spin was chosen separately."}, "sublimation": [{"change": "Mg2(C8H17N2)4, crystal → Mg2(C8H17N2)4, gas", "static_energy_kJ_per_mol": {"rev-vdW-DF2": 174.3, "r²SCAN-D4": 148.2, "r²SCAN+rVV10": 179.9, "PBE0-D4": 133.5, "range": "46.4 kJ/mol, 29% of their mean size"}, "enthalpy_at_298_K_kJ_per_mol_guessed_as_2RT_less": {"rev-vdW-DF2": 169.4, "r²SCAN-D4": 143.2, "r²SCAN+rVV10": 175.0, "PBE0-D4": 128.6, "range": "46.4 kJ/mol, 30% of their mean size"}}, {"change": "1/2 Mg2(C8H17N2)4, crystal → MgC16H34N4 (the monomer), gas", "static_energy_kJ_per_mol": {"rev-vdW-DF2": 145.0, "r²SCAN-D4": 132.6, "r²SCAN+rVV10": 151.7, "PBE0-D4": 125.2, "range": "26.5 kJ/mol, 19% of their mean size"}, "enthalpy_at_298_K_kJ_per_mol_guessed_as_2RT_less": {"rev-vdW-DF2": 140.0, "r²SCAN-D4": 127.7, "r²SCAN+rVV10": 146.7, "PBE0-D4": 120.3, "range": "26.4 kJ/mol, 20% of their mean size"}}], "parts_of_the_first_static_energy_kJ_per_mol": {"parting_the_rigid_molecules_in_rev-vdW-DF2": 184.8, "their_relaxing_in_the_gas_in_rev-vdW-DF2": -10.5, "the_D4_term_of_r²SCAN-D4": 114.9, "the_D4_term_of_PBE0-D4": 174.6}, "in_rev-vdW-DF2": {"mean_bonds_Å": {"measured": {"Mg–N": 2.156, "Mg to Mg (bridged, and perhaps no bond)": 3.059}, "relaxed_crystal": {"Mg–N": 2.17, "Mg to Mg (bridged, and perhaps no bond)": 3.016}, "gas": {"Mg–N": 2.167, "Mg to Mg (bridged, and perhaps no bond)": 3.065}}, "crystal": {"density_g_per_cm3": 1.108, "short_contacts_between_molecules_Å": {"H···H": 2.2, "C···H": 2.83, "C···C": 3.58}, "space_group": "P2_1/c", "hall_symbol": "-P 2ybc", "cell_Å_and_degrees": [9.84, 16.475, 22.686, 90.0, 90.321, 90.0], "fractional_sites": "Mg 0.7647 0.7671 0.0699; Mg 0.9455 0.6948 0.1640; N 0.7717 0.8659 0.0119; N 0.1361 0.6414 0.1617; N 0.6253 0.7634 0.9975; N 0.0550 0.6948 0.2455; N 0.6907 0.8143 0.1502; N 0.7897 0.6077 0.1604; N 0.9184 0.8191 0.1401; N 0.8634 0.6488 0.0707; C 0.7443 0.0143 0.0310; C 0.2053 0.5037 0.1274; C 0.3796 0.7448 0.9716; C 0.5295 0.6298 0.0003; C 0.5625 0.6943 0.9024; C 0.0272 0.6554 0.3512; C 0.1837 0.7714 0.3241; C 0.9349 0.7851 0.3097; C 0.4625 0.7658 0.1485; C 0.5000 0.9149 0.1492; C 0.5476 0.8299 0.2408; C 0.5996 0.5088 0.1819; C 0.8344 0.4944 0.2293; C 0.6815 0.6085 0.2552; C 0.1363 0.8391 0.0892; C 0.9869 0.6972 0.9823; C 0.6222 0.8797 0.9237; C 0.2869 0.6280 0.2499; C 0.8152 0.9333 0.1955; C 0.8049 0.5028 0.0797; C 0.8278 0.9461 0.0025; C 0.2293 0.5957 0.1255; C 0.5259 0.7115 0.9673; C 0.0537 0.7244 0.3066; C 0.5545 0.8333 0.1730; C 0.7275 0.5536 0.2044; C 0.0446 0.8666 0.1393; C 0.9265 0.6252 0.0147; C 0.6709 0.8355 0.9785; C 0.1571 0.6550 0.2194; C 0.8046 0.8536 0.1630; C 0.8157 0.5875 0.1051; H 0.6435 0.0207 0.0100; H 0.7970 0.0732 0.0279; H 0.7271 0.0005 0.0779; H 0.2219 0.4794 0.1722; H 0.2744 0.4716 0.0972; H 0.0996 0.4893 0.1148; H 0.3517 0.7539 0.0180; H 0.3068 0.7014 0.9519; H 0.3667 0.8032 0.9486; H 0.6307 0.6019 0.9960; H 0.4533 0.5874 0.9821; H 0.5088 0.6385 0.0476; H 0.5449 0.7467 0.8734; H 0.5008 0.6436 0.8851; H 0.6705 0.6770 0.8991; H 0.0174 0.6794 0.3963; H 0.1104 0.6107 0.3516; H 0.9326 0.6230 0.3398; H 0.2704 0.7317 0.3342; H 0.1648 0.8083 0.3639; H 0.2129 0.8129 0.2882; H 0.9564 0.8378 0.2814; H 0.9192 0.8070 0.3550; H 0.8395 0.7573 0.2941; H 0.4614 0.7681 0.1000; H 0.3573 0.7717 0.1644; H 0.5027 0.7061 0.1618; H 0.5572 0.9676 0.1660; H 0.3927 0.9229 0.1620; H 0.5057 0.9155 0.1007; H 0.5878 0.7716 0.2568; H 0.4413 0.8353 0.2554; H 0.6058 0.8782 0.2629; H 0.5381 0.5496 0.1539; H 0.5372 0.4901 0.2197; H 0.6214 0.4537 0.1565; H 0.8759 0.4540 0.1952; H 0.7899 0.4563 0.2642; H 0.9195 0.5293 0.2485; H 0.7674 0.6451 0.2714; H 0.6417 0.5719 0.2919; H 0.6008 0.6498 0.2400; H 0.0847 0.8477 0.0465; H 0.1631 0.7744 0.0940; H 0.2313 0.8744 0.0889; H 0.0688 0.7256 0.0082; H 0.0304 0.6767 0.9403; H 0.9098 0.7440 0.9722; H 0.6273 0.9458 0.9296; H 0.5177 0.8639 0.9114; H 0.6886 0.8641 0.8863; H 0.3331 0.5763 0.2270; H 0.2693 0.6104 0.2959; H 0.3619 0.6776 0.2500; H 0.7233 0.9482 0.2199; H 0.8326 0.9822 0.1632; H 0.9025 0.9340 0.2259; H 0.7879 0.4564 0.1132; H 0.8991 0.4872 0.0563; H 0.7218 0.4995 0.0469; H 0.8430 0.9600 0.9551; H 0.9306 0.9468 0.0224; H 0.3370 0.6085 0.1365; H 0.2160 0.6166 0.0794; H 0.1002 0.8601 0.1818; H 0.0238 0.9322 0.1337; H 0.8522 0.5947 0.9852; H 0.0092 0.5806 0.0228"}, "gas": {"Mg2(C8H17N2)4": {"search": "The learned potential OrbMol-v2 relaxed 40 shaken starts, with any groups turned, and no other isomer tried. DFT relaxed the shape that it has in the crystal's start, and the potential's lowest. They ended within 0.3 kJ/mol.", "ligand_atoms_at_bonding_distance": "Mg has 5 N (×2)", "dipole_D": 0.07, "structure_Å": "Mg 1.375 0.197 -0.705; Mg -1.296 -0.713 0.491; N 3.132 -0.868 -1.060; N -2.670 -2.127 -0.186; N 2.646 0.964 -2.263; N -2.547 -1.609 1.995; N 1.461 1.146 1.167; N -1.823 1.204 -0.189; N 0.716 -0.995 1.203; N -0.560 -0.015 -1.624; C 4.913 -1.502 0.555; C -4.390 -1.886 -1.966; C 3.929 2.939 -3.137; C 1.455 2.794 -3.266; C 2.797 1.324 -4.741; C -4.194 -1.222 3.851; C -2.519 -3.129 3.989; C -1.767 -0.772 4.108; C 1.953 3.384 0.472; C 3.523 2.277 2.035; C 1.211 3.019 2.814; C -2.242 3.670 -0.030; C -4.188 2.035 -0.240; C -2.797 2.095 1.809; C 0.517 -3.401 0.664; C 0.308 -1.953 -2.892; C 4.822 -0.266 -2.766; C -4.266 -3.344 1.263; C 1.949 -0.238 3.222; C -2.156 1.580 -2.664; C 3.982 -1.937 -0.585; C -3.263 -2.732 -1.358; C 2.748 1.963 -3.336; C -2.787 -1.711 3.440; C 2.032 2.413 1.660; C -2.751 2.250 0.281; C 0.959 -2.362 1.688; C -0.494 -0.658 -2.945; C 3.518 -0.025 -2.030; C -3.154 -2.335 1.048; C 1.352 0.021 1.856; C -1.502 0.957 -1.449; H 5.612 -0.717 0.225; H 5.503 -2.352 0.937; H 4.324 -1.085 1.387; H -5.229 -1.770 -1.260; H -4.779 -2.343 -2.891; H -4.021 -0.877 -2.204; H 3.857 3.420 -2.149; H 3.906 3.730 -3.905; H 4.909 2.446 -3.197; H 0.584 2.143 -3.423; H 1.450 3.577 -4.041; H 1.349 3.276 -2.284; H 3.724 0.766 -4.928; H 2.713 2.100 -5.519; H 1.953 0.625 -4.860; H -4.293 -1.219 4.949; H -5.001 -1.847 3.446; H -4.354 -0.194 3.492; H -3.246 -3.872 3.635; H -2.554 -3.128 5.091; H -1.516 -3.464 3.679; H -1.895 0.262 3.756; H -0.746 -1.093 3.860; H -1.880 -0.785 5.204; H 2.562 3.002 -0.361; H 2.322 4.383 0.751; H 0.913 3.475 0.124; H 3.689 1.694 2.950; H 3.964 3.275 2.192; H 4.067 1.787 1.211; H 0.173 3.180 2.487; H 1.633 3.994 3.106; H 1.186 2.384 3.710; H -1.252 3.819 0.426; H -2.930 4.419 0.395; H -2.150 3.874 -1.106; H -4.295 2.238 -1.313; H -4.885 2.701 0.295; H -4.496 0.994 -0.054; H -3.194 1.103 2.070; H -3.439 2.865 2.266; H -1.785 2.182 2.231; H 1.086 -3.294 -0.272; H -0.556 -3.307 0.424; H 0.686 -4.416 1.057; H -0.166 -2.678 -2.214; H 0.365 -2.404 -3.896; H 1.340 -1.780 -2.542; H 5.649 -0.390 -2.051; H 5.086 0.539 -3.453; H 4.755 -1.202 -3.346; H -5.104 -3.142 0.580; H -4.653 -3.350 2.283; H -3.898 -4.358 1.032; H 1.318 -0.918 3.809; H 2.101 0.679 3.795; H 2.931 -0.727 3.107; H -2.600 2.554 -2.450; H -2.960 0.918 -3.028; H -1.438 1.693 -3.486; H 4.588 -2.388 -1.396; H 3.333 -2.749 -0.213; H -3.641 -3.754 -1.161; H -2.470 -2.850 -2.118; H 0.422 -2.555 2.639; H 2.035 -2.514 1.902; H -0.030 0.013 -3.697; H -1.511 -0.888 -3.317"}, "MgC16H34N4 (the monomer)": {"search": "The learned potential OrbMol-v2 relaxed 40 shaken starts, with its groups turned and its ligands swung about the metal. DFT relaxed the shape that it has in the crystal's start, and the potential's lowest. They ended within 0.3 kJ/mol.", "net_unpaired_electrons": 0, "ligand_atoms_at_bonding_distance": "Mg has 4 N", "dipole_D": 0.11, "structure_Å": "Mg 0.430 -0.106 -0.116; N 1.474 1.559 -0.723; N 0.797 -2.116 0.113; N -0.576 1.056 -1.493; N -0.191 -0.868 1.699; C 3.640 1.710 0.376; C 1.870 -3.062 -1.855; C -2.658 2.403 -1.787; C -2.653 -0.085 -1.769; C -1.679 1.092 -3.733; C -1.158 1.020 2.792; C 0.011 -0.682 4.181; C -2.231 -1.204 3.100; C 0.541 3.194 -2.319; C 0.130 -3.358 2.138; C 2.676 2.354 -0.615; C 1.322 -3.335 -0.459; C -1.851 1.156 -2.202; C -0.876 -0.487 2.934; C 0.449 1.917 -1.516; C 0.232 -2.085 1.333; H 3.174 1.630 1.371; H 4.564 2.300 0.473; H 3.911 0.695 0.047; H 2.674 -2.310 -1.814; H 1.076 -2.673 -2.512; H 2.277 -3.979 -2.309; H -2.771 2.425 -0.692; H -3.664 2.380 -2.237; H -2.177 3.342 -2.096; H -2.109 -1.004 -2.039; H -3.641 -0.108 -2.253; H -2.799 -0.082 -0.677; H -1.144 1.963 -4.137; H -2.661 1.042 -4.231; H -1.108 0.190 -4.005; H -0.214 1.574 2.663; H -1.675 1.413 3.681; H -1.789 1.208 1.908; H 0.234 -1.740 4.381; H -0.485 -0.270 5.076; H 0.967 -0.155 4.043; H -2.847 -1.046 2.200; H -2.779 -0.799 3.967; H -2.123 -2.287 3.250; H 0.665 4.052 -1.638; H -0.330 3.375 -2.951; H 1.438 3.165 -2.958; H -0.316 -3.216 3.124; H 1.133 -3.796 2.268; H -0.470 -4.100 1.586; H 2.453 3.389 -0.277; H 3.187 2.459 -1.596; H 0.543 -4.124 -0.527; H 2.133 -3.764 0.168"}}}, "run_times": ["r²SCAN single point on a molecule, to choose its spin, in VASP (110 atoms): 97 s on 32 vCPUs (AMD EPYC).", "rev-vdW-DF2 relaxation of a crystal and its cell in VASP, 2 runs (440 atoms): 7,868 to 11,346 s each on 32 vCPUs (AMD EPYC, Intel Xeon).", "single points on a crystal, up to r²SCAN+rVV10, in VASP (440 atoms): 2,381 s on 32 vCPUs (AMD EPYC).", "single points on a crystal, up to PBE0, in VASP (440 atoms): 7,493 s on 32 vCPUs (Intel Xeon).", "rev-vdW-DF2 single point on a molecule in its crystal's shape, in VASP (110 atoms): 197 s on 32 vCPUs (AMD EPYC).", "a search of a molecule's shapes, with the learned potential OrbMol-v2, 3 runs (55 to 110 atoms): 227 to 665 s each on 8 vCPUs (AMD EPYC, Intel Xeon).", "rev-vdW-DF2 relaxation of a molecule in VASP, 2 runs (110 atoms): 2,018 to 3,771 s each on 32 vCPUs (AMD EPYC).", "single points on a molecule, up to r²SCAN+rVV10, in VASP (110 atoms): 736 s on 32 vCPUs (AMD EPYC).", "single points on a molecule, up to PBE0, in VASP (110 atoms): 1,950 s on 32 vCPUs (AMD EPYC).", "r²SCAN single point on a molecule, to choose its spin, in VASP (55 atoms): 73 s on 16 vCPUs (AMD EPYC).", "rev-vdW-DF2 relaxation of a molecule in VASP, 2 runs (55 atoms): 1,284 to 1,816 s each on 16 vCPUs (AMD EPYC).", "single points on a molecule, up to r²SCAN+rVV10, in VASP (55 atoms): 365 s on 16 vCPUs (AMD EPYC).", "single points on a molecule, up to PBE0, in VASP (55 atoms): 456 s on 16 vCPUs (AMD EPYC)."]}